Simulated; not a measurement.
{"formula": "ScAl3N4", "space_group": "Cm", "property": "point defect", "of": {"defect": "interstitial H"}, "method": {"name": "DD-RSH-CAM supercell at one k-point, with the atoms held where r²SCAN left them after a search in PBEsol, and corrected for its size", "program": "VASP 6.6.1, with our DFT code for the band gap and the permittivities, and pydefect 0.10.1 for the correction", "known_error": "Hydrogen's levels were 0.13 eV from measured ones on average in eight semiconductors, though in wide gaps it came out deep where a shallow state is also seen."}, "notes": ["Charges from +1 to −1 were calculated, in a supercell of 72 atoms whose images lie 9.6 Å apart. There, at one mean-value k-point, away from Γ, VASP relaxed twelve defect structures with PBEsol, and then, with r²SCAN, the best at each charge that the defect held. A relaxation stops, often at its first step in the second functional, once it is predicted to gain under 4 meV more in the first or 8 meV in the second, and that gain is counted. One that runs out of steps may have up to 50 meV left. The size correction (after Kumagai and Oba) uses a static permittivity of 9.0 to 10.9 by axis.", "Only its likeliest places were calculated, so a lower one may have been missed. Only the nearest neighbours are listed, so longer bonds may be left out.", "The remaining notes are on the crystal's structure and ground state.", "The gap in r²SCAN is typically 20 to 30% too narrow, by our tests."], "structure": {"cell": {"a": 11.564, "b": 3.205, "c": 5.596, "beta": 118.94}, "sites": [["Sc", "2a", 0, 0, 0], ["Al", "2a", 0.2402, 0, 0.8994], ["Al", "2a", 0.4946, 0, 0.4882], ["Al", "2a", 0.7479, 0, 0.4151], ["N", "2a", 0.052, 0, 0.6956], ["N", "2a", 0.3007, 0, 0.2941], ["N", "2a", 0.5628, 0, 0.2479], ["N", "2a", 0.7946, 0, 0.7943]], "relaxed_in": "r²SCAN", "starting_structure": "an ordered model of a disordered alloy, made by putting other elements into a structure from the Materials Project or the Crystallography Open Database and relaxing it with the learned potential PET-OMat"}, "values": {"host_band_gap_eV": 5.64, "stable_charges": [1, -1], "transition_levels": [{"charges": "+1/-1", "above_valence_band_eV": 3.61, "below_conduction_band_eV": 2.03}]}, "ground_state": {"method": "r²SCAN", "program": "our DFT code", "energy_above_hull_meV_per_atom": 157, "magnetic_order": "none"}, "notes_on_the_results": {"notes": ["VASP then ran DD-RSH-CAM on three of the defect's structures and on the perfect cell, with the atoms held. Those are the states that were stable in r²SCAN or might become so, and the hybrid hasn't tested any other charge. The valence-band top is the perfect cell's highest level, moved by r²SCAN's step from its k-point to the true top, and the gap of 5.6 eV is DD-RSH-CAM's by our DFT code. DD-RSH-CAM's share of exact exchange falls from 100% at short range to 21% at long range, which is the inverse of the crystal's electronic permittivity, and is half way between at 0.3 Å.", "As the Fermi level rises through the gap, the defect's charge goes from +1 to −1. (+1/−1) lies 3.61 eV above the valence-band top and 2.03 eV below the conduction-band bottom. It takes more than one electron at once (negative U), and there the charge 0 lies 1.37 eV higher.", "Counting from the valence-band top, the study from r²SCAN's energies, in HSE06's gap of 5.0 eV, has (+1/−1) at 3.05 eV. That puts (+1/−1) 1.97 eV below HSE06's conduction-band bottom.", "At a charge of +1, it has 1 N at 1.06 Å. At a charge of −1, it has 1 Al at 1.82 Å and 2 Sc at 1.91 Å."]}, "run_times": {"this_property": ["Our DFT code, r²SCAN DFPT permittivity and Born charges with their ground state (8 atoms, 96 k-points, further k-points of its own for the field's response): 5 s on 16 vCPUs (AMD EPYC).", "Our DFT code, RPA@r²SCAN dielectric matrix at one q-point with its ground state (8 atoms, 6 k-points, 815 empty bands, 150 eV screening cutoff): 10 s on 4 vCPUs (AMD EPYC).", "Our DFT code, DD-RSH-CAM single point (8 atoms, 72 k-points): 18 s on 16 vCPUs (AMD EPYC).", "Our DFT code, DD-RSH-CAM's screened stand-in single point with band energies (8 atoms, 72 k-points, bands at 6 k-points): 22 s on 16 vCPUs (Intel Xeon).", "Our DFT code, r²SCAN single point (8 atoms, 96 k-points): 5 s on 4 vCPUs (AMD EPYC).", "Our DFT code, HSE06 single point with band energies (8 atoms, 72 k-points, bands at 6 k-points): 33 s on 16 vCPUs (AMD EPYC).", "Our DFT code, r²SCAN single point with band energies (8 atoms, 225 k-points, bands at 4 k-points): 9 s on 4 vCPUs (AMD EPYC).", "Our DFT code, r²SCAN DFPT Γ-point phonons, permittivity and Born charges with their ground state (8 atoms, 96 k-points, further k-points of its own for the field's response): 12 s on 16 vCPUs (AMD EPYC).", "pydefect, finite-size charge corrections, 14 runs: 2 to 3 s each on 4 vCPUs, summing to 30 s.", "Its runs, timed or not, include those on the perfect crystal, and the semilocal search for the defect's structures."]}}